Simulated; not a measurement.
{"formula": "AgIn2AsS2", "space_group": "I-4m2", "property": "band gap under pressure", "method": {"name": "r²SCAN+rVV10, from cells of slightly less and more volume with the shape and atoms relaxed, at 0 K", "program": "dft", "known_error": "In our tests of r²SCAN on nine mostly stiff crystals without moments, the gap's dE/d ln V was on average 1.0 eV from the measured one and its dE/dP 7 meV per GPa, though a soft crystal's error per GPa can be many times that."}, "notes": ["The remaining notes are on the crystal's structure and ground state.", "r²SCAN+rVV10 puts Cu's and Ag's filled d levels too high, so such a compound's gap is typically 0.6 to 1.1 eV too narrow, and can close."], "structure": {"cell": {"a": 4.153, "c": 17.762}, "sites": [["Ag", "2a", 0, 0, 0], ["In", "4e", 0, 0, 0.3378], ["As", "2c", 0, 0.5, 0.25], ["S", "4f", 0, 0.5, 0.5826]], "relaxed_in": "r²SCAN+rVV10", "starting_structure": "a calculated one, made by putting other elements into a structure from the Materials Project or the Crystallography Open Database and relaxing it with the learned potential PET-OMat"}, "values": {"gap_slope_with_pressure_meV_per_GPa": 32.1, "gap_slope_with_log_volume_eV": -1.97, "least_direct_gap_slope_with_log_volume_eV": -1.97, "hydrostatic_bulk_modulus_GPa": 61.2}, "ground_state": {"method": "r²SCAN+rVV10", "program": "dft", "energy_above_hull_meV_per_atom": 54, "band_gap_eV": 0.24, "magnetic_order": "none"}, "notes_on_the_results": {"notes": ["With 1% less and more volume (steps of 0.01 in ln V), and the shape and atoms relaxed, the pressure changes by +0.63 and −0.60 GPa, which is a bulk modulus of 61.2 GPa. Each 1% of volume changes a by 0.30% and c by 0.40%.", "The r²SCAN+rVV10 gap changes by +20 meV when squeezed and by −20 meV when stretched, so dE/d ln V is −1.97 eV and dE/dP is 32.1 meV per GPa.", "The gap stays direct, so the least direct gap has nearly the same slope."]}, "run_times": {"this_property": ["r²SCAN+rVV10 relaxation in a fixed cell, 5 runs (6 atoms, 243 k-points): from 12 s (1 step) to 27 s (4 steps) on 4 vCPUs (AMD EPYC), summing to 90 s.", "r²SCAN+rVV10 single point with band energies, 3 runs (6 atoms, 144 k-points, bands at 87 k-points): 16 to 17 s each on 4 vCPUs (AMD EPYC), summing to 50 s.", "Together these used 9.3 vCPU-minutes."]}}